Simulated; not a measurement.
{"formula": "BaNb2O6", "space_group": "C222_1", "property": "second-order optical susceptibility", "method": {"name": "r²SCAN perturbation theory to third order, for the electrons at low frequency with the ions held", "program": "The DFT code, with our own scripts for the figures over directions", "known_error": "In our tests on 17 crystals with gaps over 1.5 eV in r²SCAN, a main entry was typically 15% from the one measured with infrared light and at worst 3 times it, in NaNO₂, and small entries were far rougher."}, "notes": ["The response has local fields but no excitons, and keeps r²SCAN's own gap, which is about 3.5 eV on its k-mesh, though a mesh can miss the band edges.", "d is half of χ⁽²⁾, in Voigt's notation with x, y and z along a, b and c. Symmetry, and Kleinman's at low frequency, gives the entries that aren't listed, and all change sign in the inverted crystal.", "A powder's d is Kurtz and Perry's root mean square over orientations, which ignores phase matching. The largest d is a size, without its sign.", "Miller's ratio is the powder's d over the cube of the mean linear susceptibility.", "The remaining notes are on the crystal's structure and ground state.", "A real form can lie above another if it is made at high pressure or temperature. DFT can also misrank two forms, as r²SCAN puts rutile above anatase, and hcp Co above bcc.", "In a wide-gap oxide of Ti, V, Nb, Ta, Mo or W, the gap in r²SCAN is typically 0 to 15% below the measured edge of absorption, by our tests."], "structure": {"cell": {"a": 7.821, "b": 12.28, "c": 10.34}, "sites": [["Ba", "4b", 0, 0.0735, 0.25], ["Ba", "4b", 0, 0.6304, 0.25], ["Nb", "8c", 0.2284, 0.3617, 0.0722], ["Nb", "8c", 0.2318, 0.1431, 0.9228], ["O", "4a", 0.1979, 0, 0], ["O", "4a", 0.8089, 0, 0], ["O", "8c", -0.0003, 0.3799, 0.4649], ["O", "8c", -0.0021, 0.1589, 0.6146], ["O", "8c", 0.2197, 0.201, 0.3914], ["O", "8c", 0.2147, 0.4189, 0.25], ["O", "8c", 0.2191, 0.2035, 0.1078]], "relaxed_in": "r²SCAN", "starting_structure": "a measured one from the Crystallography Open Database"}, "values": {"powder_d_pm_per_V": 0.76, "largest_d_with_pump_and_harmonic_polarised_alike_pm_per_V": 1.04, "light_polarised_for_that_d": "at θ = 55° from z and φ = 45° from x", "d_pm_per_V": {"d14": 0.9}, "refractive_indices_for_light_polarised": {"along a": 2.211, "along b": 2.256, "along c": 2.158}, "miller_ratio_pm_per_V": 0.013}, "ground_state": {"method": "r²SCAN", "program": "dft", "energy_above_hull_meV_per_atom": 7, "magnetic_order": "none"}, "notes_on_the_results": {"notes": ["The remaining notes are on the crystal's structure and ground state.", "The crystal lies 7 meV per atom above another structure of this formula, a measured one (COD 1534920) in space group P2_1/c."]}, "run_times": {"this_property": ["r²SCAN DFPT Raman tensors and χ⁽²⁾ with their ground state (36 atoms, 18 k-points, further k-points of its own for the field's response): 4.5 min on 16 vCPUs (AMD EPYC)."]}}